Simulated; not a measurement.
{"formula": "RbPtPaTe3", "space_group": "Cmcm", "property": "refractive index and optical absorption", "method": {"name": "r²SCAN+rVV10 by independent particles, moved to HSE06's gap, without excitons, local fields, phonons or spin–orbit coupling", "program": "dft", "known_error": "In our tests on 54 crystals with direct gaps over 1.2 eV, it missed the refractive index measured below the gap by 3% on average, while Abbe numbers were about a quarter too high, and absorption near the edge was often only half the measured."}, "notes": ["The onsets share the error of HSE06's gap. In our three tests on gaps that end in an empty f level, HSE06 without spin–orbit coupling lay 0 to 1.1 eV above the measured optical gap.", "Coordinates of k are in the reciprocal axes of the conventional cell.", "The remaining notes are on the crystal's structure and ground state.", "Few compounds of Pa have been made, so a missing competing phase is likelier than usual.", "The ground state's two gaps alone don't show whether spin–orbit coupling has inverted the bands.", "Without spin–orbit coupling, a narrow gap in r²SCAN+rVV10 of a compound of Sb, Te, Hg or Tl can be too wide as well as too narrow.", "With spin–orbit coupling a gap in r²SCAN+rVV10 is usually too narrow, unless the bands are inverted, so it needn't be nearer the real one than the gap without."], "values": {"refractive_index_at_long_wavelengths": 3.21, "electronic_permittivity": 10.3, "refractive_index_at_589_nm": 3.01, "refractive_index_at_589_nm_by_polarisation": {"along a": 3.46, "along b": 2.73, "along c": 3.02}, "birefringence_at_long_wavelengths": 0.717, "birefringence_at_589_nm": 0.735, "abbe_number": null, "onset_of_direct_absorption_at_1_per_μm_eV": 1.19, "onset_above_band_gap_eV": 0.24, "onset_of_direct_absorption_at_10_per_μm_eV": 1.69, "direct_absorption_at_589_nm_per_μm": 27, "efficiency_of_an_ideal_solar_cell_0.5_μm_thick_by_direct_absorption_percent": 25.5}, "structure": {"cell": {"a": 4.247, "b": 16.45, "c": 10.902}, "sites": [["Rb", "4c", 0, 0.2502, 0.25], ["Pt", "4c", 0, 0.5259, 0.25], ["Pa", "4a", 0, 0, 0], ["Te", "4c", 0, 0.927, 0.25], ["Te", "8f", 0, 0.3722, 0.5579]], "relaxed_in": "r²SCAN+rVV10", "starting_structure": "a calculated one from the Alexandria database"}, "ground_state": {"method": "r²SCAN+rVV10", "program": "dft", "energy_above_hull_meV_per_atom": 24, "magnetic_order": "none"}, "notes_on_the_results": {"notes": ["Every transition is moved up by 0.46 eV, which makes the least direct gap 0.95 eV, as in HSE06. That is also its band gap.", "The transition across r²SCAN+rVV10's least direct gap, at the zone-boundary point k = (0, 1, 0), is forbidden or nearly so: its Kane energy 2|p|²/m is under 0.01 eV. The first transition at that point whose mean Kane energy is 1 eV or more lies 1.99 eV higher.", "Some polarisation reaches 1 per μm at 1.14 eV, and at 1.25 eV all of them do, a spread of 0.11 eV. By axis, it is first reached at 1.14 eV along a, 1.25 eV along b and 1.23 eV along c.", "Up to 8 eV, the mean ε₂, smoothed by 0.1 eV, has 5 peaks, of which the lowest in energy and the most prominent are 10 at 1.9 eV, 8.7 at 3.5 eV, 7.6 at 4.9 eV and 8.3 at 6.8 eV.", "Light of 589 nm lies above the direct gap, so the index there is the real part of a complex one, which we haven't tested and which can change fast with the wavelength. The mean index doesn't rise from 656 nm to 486, where it is 3.74 and 3.09, so it has no Abbe number.", "Sunlight (AM1.5G) offers 50.8 mA/cm² above the band gap of 0.95 eV, of which a film 500 nm thick on a mirror, with no reflection at its front, absorbs 42.0. With only the radiative loss of a perfect absorber with that gap, a film's efficiency would be 25.5%.", "If p, d or f levels of Pt, Pa and Te form a band edge, spin–orbit coupling mixes them, which can brighten a weak or forbidden transition, though not one that parity forbids, and can shrink the spread between polarisations. r²SCAN+rVV10 misplaces the f levels of Pa, so the transitions from or to them are unreliable.", "Spin–orbit coupling, which is left out, narrows the band gap by 0.08 eV, but hardly changes the least direct one."]}, "run_times": {"this_property": ["HSE06 single point with band energies (12 atoms, 60 k-points, bands at 3 k-points): 3.0 min on 32 vCPUs (Intel Xeon).", "HSE06 single point (12 atoms, 60 k-points): 95 s on 32 vCPUs (Intel Xeon).", "r²SCAN+rVV10 single point with independent-particle optics (12 atoms, 120 k-points, 60-point k-mesh for the optics, 189 bands, k·p interpolation between the k-points): 3.6 min on 4 vCPUs (Intel Xeon).", "r²SCAN+rVV10 single point with independent-particle optics (12 atoms, 120 k-points, 1 k-point for the optics, 51 empty bands): 1.8 min on 4 vCPUs (Intel Xeon).", "Together these used 2.8 vCPU-hours."]}}